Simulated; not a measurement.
{"formula": "TiPd3Al2", "space_group": "P4/mmm", "property": "magnetic ground state among collinear orders", "method": {"name": "r²SCAN", "program": "dft", "known_error": "On metals with no moment on V to Ni or in an f shell in our tests, it told rightly whether a magnet has a net moment or is an antiferromagnet in 4 of 7, gave moments to 7 of 18 that have no magnetic order, and made weak magnets' moments several times too large. Its competing phases and elements may have used any of our builds. Put on one zero, their energies agreed within 0.13 meV per atom in nine of ten, but about one magnetic run in fifty ended in another state."}, "notes": ["The moments are spins alone, and a site's is that within a sphere whose radius is about 0.4 of its atom's shortest bond.", "A label such as Pd2 counts that element's sites, in the structure's order.", "r²SCAN can give a metal moments that are too large, or that the real one lacks, and can choose the wrong order."], "caution": "Some of these results are doubtful; see the notes after them.", "values": {"magnetic_order": "antiferromagnetic", "kind_of_order_is_decided_in_this_method": false, "net_moment_μB_per_formula_unit": 0.0, "site_moments_μB": {"Ti": [0.76, -0.76], "Pd2": [0.04, -0.04]}, "list_of_orders": [{"order": "the ground state's order (spins opposed in none of the Ti–Ti pairs at 2.98 Å and half at 9.93 Å)", "energy_meV_per_magnetic_atom": -2.5}, {"order": "spins opposed in none of the Ti–Ti pairs at 2.98 Å and all at 9.93 Å", "energy_meV_per_magnetic_atom": -1.2}, {"order": "parallel spins", "energy_meV_per_magnetic_atom": 0}, {"order": "spins opposed in 1/4 of the Ti–Ti pairs at 2.98 Å and none at 9.93 Å", "energy_meV_per_magnetic_atom": 15.7}]}, "structure": {"cell": {"a": 2.978, "c": 9.934}, "sites": [["Ti", "1a", 0, 0, 0], ["Pd", "1d", 0.5, 0.5, 0.5], ["Pd", "2h", 0.5, 0.5, 0.1886], ["Al", "2g", 0, 0, 0.3399]], "relaxed_in": "r²SCAN", "starting_structure": "a calculated one from the Alexandria database"}, "ground_state": {"method": "r²SCAN", "program": "dft", "energy_above_hull_meV_per_atom": 31}, "notes_on_the_results": {"notes": ["By their coarse meshes of k-points, the list's energies can be several meV off.", "The magnetic order is undecided, since the lowest states are too close to rank with confidence. One of them has a net moment of 1.0 μB per formula unit, and the values are for another. Spins are parallel out to 9.42 Å, and opposed in half of the Ti–Ti pairs at 9.93 Å and in half at 10.37 Å. The spins form (001) layers 9.9 Å apart, two up and two down.", "This is the lowest state found from ten collinear starts. The list's distances and energies, per Ti, are from rougher runs with fewer k-points, on the structure relaxed from parallel spins. With the full k-points, and relaxed only where that promised a gain, this state lies 0.7 meV per Ti below parallel spins. Relaxing this order promised next to no gain, so its structure is the one to which the parallel start relaxed. The list leaves out further states, from +32 up."]}}